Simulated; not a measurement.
{"formula": "Sr2AlNbO6", "space_group": "Fm-3m", "property": "relaxed structure and ground state", "method": {"name": "r²SCAN0", "program": "dft", "in_general": "The crystal is relaxed with density functional theory in a plane-wave PAW code, using r²SCAN0, a hybrid of r²SCAN with a quarter of exact exchange, with spin. DFT starts from a learned potential's guess (PET-MAD or PET-OMat) where that lies near the starting structure, and from the starting structure too where the guess goes far. A few collinear magnetic orders are tried wherever a moment survives, and the relaxation keeps the starting symmetry unless such an order lowers it. All this is at 0 K, for perfectly ordered crystals, without zero-point energy, spin–orbit coupling, a Hubbard U or long-range dispersion forces. Here r²SCAN relaxes each crystal first and searches its magnetic orders. r²SCAN0 then relaxes it again on a coarser k-mesh, and its energy is corrected to the usual mesh by the change that r²SCAN shows between the two. In HSE06, where we tested it, that leaves an error of about 2 meV per atom in an insulator, and up to 20 in a metal. Where both functionals give a crystal no moments and a gap of over 0.15 eV, and r²SCAN shows that the coarser mesh displaces its structure, that is corrected in the same way."}, "structure": {"cell": {"a": 7.739}, "sites": [["Sr", "8c", 0.25, 0.25, 0.25], ["Al", "4a", 0, 0, 0], ["Nb", "4b", 0.5, 0.5, 0.5], ["O", "24e", 0.246, 0, 0]], "relaxed_in": "r²SCAN0", "starting_structure": "a calculated one from the Materials Cloud three-dimensional crystals database, as copied in the data set Massive Atomic Diversity", "before_relaxation": {"space_group": "Fm-3m", "cell": {"a": 7.768}, "sites": [["Sr", "8c", 0.25, 0.25, 0.25], ["Al", "4a", 0, 0, 0], ["Nb", "4b", 0.5, 0.5, 0.5], ["O", "24e", 0.2455, 0, 0]]}}, "values": {"volume_Å3_per_atom": 11.59, "density_g_per_cm3": 5.61, "formation_energy_eV_per_atom": -3.332, "band_gap_eV": 5.73, "least_direct_gap_eV": 5.73, "magnetic_order": "none"}, "notes_on_the_results": {"notes": ["Relaxed Sr₂AlNbO₆: space group Fm-3m, 10 atoms in the primitive cell, 11.59 Å³ per atom, 5.61 g/cm³", "Neighbours: Sr has 12 O at 2.74 Å [SrO₁₂ cuboctahedron]. Al has 6 O at 1.90 Å [AlO₆ octahedron]. Nb has 6 O at 1.97 Å [NbO₆ octahedron]. O has 1 Al at 1.90 Å, 1 Nb at 1.97 Å (Al–O–Nb 180°) and 4 Sr at 2.74 Å. The shortest Sr–Al distance is 3.35 Å, Sr–Nb 3.35 Å, Sr–Sr 3.87 Å and Al–Nb 3.87 Å.", "Formation energy: −3.332 eV per atom, from fcc Sr (space group Fm-3m, ferromagnetic in the lowest state that our search found in r²SCAN0, unlike the real metal), fcc Al (space group Fm-3m), bcc Nb (space group Im-3m) and O₂ molecules.", "Magnetism: no moments.", "r²SCAN had relaxed the crystal to 11.81 Å³ per atom.", "Band gap (r²SCAN0): 5.73 eV, direct, at Γ. On this structure r²SCAN's gap is 3.60 eV, and direct."]}, "run_times": {"this_calculation": ["r²SCAN single point, 4 runs (10 atoms): from 3 s to 5 s (both of those: 7×7×7 k-mesh) on 4 vCPUs, summing to 15 s.", "r²SCAN relaxation (10 atoms, 4×4×4 k-mesh, 4 steps): 4 s on 4 vCPUs (Intel Xeon 6975P-C).", "r²SCAN0 relaxation (10 atoms, 3×3×3 k-mesh, 5 steps): 22 s on 16 vCPUs (Intel Xeon).", "r²SCAN single point with band energies, 2 runs (10 atoms, 5×5×5 k-mesh): 3 s (bands at 2 k-points) and 4 s (bands at 32 k-points) on 4 vCPUs (AMD EPYC).", "r²SCAN0 single point (10 atoms, 4×4×4 k-mesh): 6 s on 16 vCPUs (AMD EPYC).", "Together these used 9.2 vCPU-minutes."]}}